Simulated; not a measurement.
{"formula": "TlAg2VCl6", "space_group": "P1", "property": "relaxed structure and formation energy", "method": {"name": "r²SCAN+U+rVV10 (U = 1 eV on V)", "program": "our DFT code", "known_error": "On oxides and halides with a U in our tests, it missed measured formation enthalpies by 0.03 eV per atom and volumes by 2% on average. Its competing phases and elements may have used any of our builds. Put on one zero, their energies agreed within 0.13 meV per atom in nine of ten, but about one magnetic run in fifty ended in another state."}, "notes": ["A learned potential took the relaxation's first steps, and DFT finished it. No distortion of lower symmetry was looked for, except any that an order of spins or orbitals brings, so the crystal may be unstable against one.", "The values with spin–orbit coupling rest on a further run, with no atom moved and the spins started along c. All the others leave it out. In our tests on six compounds, our DFT code and VASP differed by 0.01 eV per atom on average in the coupling's effect on the formation energy.", "The hull is built from a list of measured and predicted phases of these elements, in the same method. Most of those were relaxed by a learned potential and then loosely by DFT, which in a few left the potential's cell as it was.", "The energies of the metals with a U, and of O₂, F₂ and Cl₂, each have a shift that is fitted to measured formation enthalpies.", "A label such as Ag1 counts that element's sites, in the structure's order.", "The formation energy is relative to hcp Tl, fcc Ag, V's fitted energy and Cl₂'s fitted energy.", "Our list of phases has no other structure of this formula, so none was compared.", "In our tests on five chlorides and bromides, the gap in r²SCAN with a U was up to 1.5 eV too narrow.", "r²SCAN+U+rVV10 can choose the wrong magnetic order, or give one to a crystal that really has none.", "With a U, an order of the d orbitals can distort a crystal far more than it really does."], "caution": "Some of these results are doubtful; see the notes after them.", "structure": {"cell": {"a": 6.697, "b": 6.741, "c": 7.272, "alpha": 63.45, "beta": 63.52, "gamma": 60.75}, "sites": [["Tl", "1a", 0, 0, 0], ["Ag", "1a", 0.1752, 0.1711, 0.4681], ["Ag", "1a", 0.7089, 0.7174, 0.8546], ["V", "1a", 0.521, 0.5251, 0.4221], ["Cl", "1a", 0.1501, 0.7302, 0.6431], ["Cl", "1a", 0.3543, 0.5315, 0.191], ["Cl", "1a", 0.4729, 0.1459, 0.6405], ["Cl", "1a", 0.5346, 0.9114, 0.1918], ["Cl", "1a", 0.7369, 0.4647, 0.6458], ["Cl", "1a", 0.9093, 0.3647, 0.1897]], "relaxed_in": "r²SCAN+U+rVV10 (U = 1 eV on V)", "before_relaxation": {"source": "a calculated one from the Alexandria database", "space_group": "R3", "cell": {"a": 6.927, "c": 18.747}, "sites": [["Tl", "3a", 0, 0, 0], ["Ag", "3a", 0, 0, 0.1881], ["Ag", "3a", 0, 0, 0.7192], ["V", "3a", 0, 0, 0.5194], ["Cl", "9b", 0.0096, 0.2947, 0.4477], ["Cl", "9b", 0.0854, 0.7146, 0.2632]]}}, "values": {"formation_energy_eV_per_atom": -1.045, "energy_above_hull_meV_per_atom": 50, "band_gap_eV": 0.9, "gap_is_direct": false, "least_direct_gap_eV": 1.02, "density_g_per_cm3": 4.63, "volume_Å3_per_atom": 24.51, "magnetic_order": "ferromagnetic", "kind_of_order_is_decided_in_this_method": false, "net_moment_μB_per_formula_unit": 2.0, "formation_energy_with_spin_orbit_eV_per_atom": -1.026, "band_gap_with_spin_orbit_eV": 0.88, "dimensions_of_bonding": 3, "is_polar": true, "nearest_neighbours_Å": {"V–Cl": 2.37, "Ag–Cl": 2.64, "Tl–Cl": 3.02}, "neighbours": {"Tl": "6 Cl at 3.02 to 3.35 Å and 1 Ag at 3.31 Å [TlCl₆ octahedron, uneven bonds, angles 80 to 108°]", "Ag1": "6 Cl at 2.70 to 2.78 Å and 1 Tl at 3.31 Å [AgCl₆ octahedron, angles 73 to 106°]", "Ag2": "6 Cl at 2.64 to 2.86 Å", "V": "6 Cl at 2.37 to 2.42 Å [VCl₆ octahedron, angles 85 to 96°]", "Cl1, Cl2, Cl3, Cl4, Cl5 and Cl6": "1 V at 2.37 to 2.42 Å, 2 Ag at 2.64 to 2.86 Å and 1 Tl at 3.02 to 3.35 Å"}, "shortest_distances_of_other_pairs_Å": {"Ag–V": 3.53}, "lowest_mixture_of_other_formulas": [{"formula": "Tl3V2Cl9", "space_group": "P6_3/mmc", "share_of_atoms": 0.467, "formation_energy_eV_per_atom": -1.391, "structure_is_by_analogy": true}, {"formula": "AgCl", "space_group": "Fm-3m", "share_of_atoms": 0.4, "formation_energy_eV_per_atom": -0.617, "structure_is_from": "the Materials Project"}, {"formula": "VCl3", "space_group": "P-1", "share_of_atoms": 0.133, "formation_energy_eV_per_atom": -1.498, "structure_is_from": "the Materials Project"}], "energy_above_that_mixture_meV_per_atom": 50}, "notes_on_the_results": {"notes": ["The lowest orders that were compared lie within 1 meV per magnetic atom of each other, so in this method the crystal would order only below about 10 K, if at all, unless other pairs of spins couple more strongly.", "The crystal's relaxation began in space group R3 with 10 atoms in the primitive cell, and didn't keep that symmetry.", "Through its 6 Cl, Tl shares a face with 1 Ag, edges with 3 Ag, and corners with 3 Ag and 6 V. Through its 6 Cl, Ag1 shares a face with 1 Tl, edges with 3 V, and corners with 3 Tl and 6 Ag (Ag–Cl–Ag 115 to 155°). Through its 6 Cl, Ag2 shares a face with 1 V, edges with 3 Tl, and corners with 6 Ag (Ag–Cl–Ag 115 to 155°) and 3 V. Through its 6 Cl, V shares a face with 1 Ag, edges with 3 Ag, and corners with 6 Tl and 3 Ag.", "The magnetic order is undecided, since the lowest states are too close to rank with confidence.", "The gap depends on the order: in r²SCAN+U+rVV10 and on the same k-points, another state, with opposed spins and no net moment, has a gap that is 0.14 eV wider.", "Occupations of the d shells' natural orbitals, out of 1 for each spin, with U = 1 eV on V: V, majority 0.99 × 2, 0.29, 0.27, 0.16 and minority 0.23, 0.22, 0.09, 0.07, 0.06.", "The electrons with a U may settle in several states, and this is the lowest that a search found in this cell. The orbitals with a U have less symmetry than the starting structure, and the atoms were free to follow.", "The band gap is indirect, from a point near k = (0.37, 0.36, 0) to the zone-boundary point k = (0.5, 0, 0). Both edges of the gap belong to the majority spin. The least direct gap within one spin lies at a point near k = (0.37, 0.29, −0.01). Here k is in the reciprocal axes of the conventional cell."]}, "run_times": {"relaxation_and_ground_state": ["The learned potential PET-OMat, first guess at the structure, which DFT may not use (10 atoms): 5 s on 4 vCPUs (AMD EPYC).", "Our DFT code, r²SCAN+U+rVV10 single point (10 atoms, 50 k-points, spin-polarised): 1.9 min on 4 vCPUs (Intel Xeon).", "Our DFT code, r²SCAN+U+rVV10 search for the lowest filling of the orbitals, 3 runs (10 atoms, spin-polarised, light settings): from 38 s to 5.7 min (both of those: 12 k-points) on 4 vCPUs (Intel Xeon), summing to 9.7 min.", "Our DFT code, r²SCAN+U+rVV10 single point, 6 runs (10 atoms): from 28 s (3×3×3 k-mesh, spin-polarised, light settings) to 66 s (50 k-points, spin-polarised) on 4 vCPUs (Intel Xeon), summing to 4.5 min.", "Our DFT code, r²SCAN+U+rVV10 single point, 15 runs (spin-polarised): from 6 s (10 atoms, 48 k-points, light settings) to 2.0 min (20 atoms, 90 k-points) on 16 vCPUs, summing to 6.8 min.", "Our DFT code, r²SCAN+U+rVV10 relaxation, 5 runs (10 atoms, spin-polarised): from 32 s (100 k-points, 2 steps) to 2.4 min (100 k-points, 10 steps) on 16 vCPUs (Intel Xeon), summing to 5.8 min.", "Our DFT code, r²SCAN+U+rVV10 single point with band energies, 4 runs (10 atoms, spin-polarised): from 13 s (48 k-points, bands at 16 k-points) to 61 s (180 k-points, bands at 263 k-points) on 16 vCPUs, summing to 2.0 min.", "Our DFT code, r²SCAN+U+rVV10+SOC single point with band energies (10 atoms, 48 k-points, bands at 16 k-points): 15 s on 16 vCPUs (AMD EPYC).", "Together these used 5.0 vCPU-hours."]}}